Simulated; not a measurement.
{"formula": "IrPd2Al4", "space_group": "Cmmm", "property": "orbital make-up of the electronic states", "method": {"name": "r²SCAN, with Löwdin's projections of the states", "program": "our DFT code", "known_error": "In our tests on 61 crystals, our DFT code and VASP agreed within 0.05 eV on a centre and 1 point on a share nine times in ten, but another choice of orbitals often changes a share by 10 to 60% of itself, and typically moves a centre by 0.1 eV, or by 0.3 for an early metal's d and 0.7 for a metal's p."}, "notes": ["Our DFT code projects the states on free atoms' orbitals, made orthogonal by Löwdin's method, and our own script averages over energy, so counts and shares are approximate.", "A shell's centre is the mean energy of the middle 80% of its filled states, over all its element's atoms, and its marks are the means around their 10% and 90% points. Its count includes its share of the bonds, so a formally empty shell has one too.", "Energies are from the Fermi level, and states are counted down to −12 eV, or −17 for Al 3p. A shell may have gaps between its marks, so its centre is a mean and needn't be a level. Weight in a distant band can pull a mark far out, and the centre too.", "Densities of states are of both spins, and are converged to about 5%, except beside narrow peaks and in dips. Those at the Fermi level are averaged over about 0.1 eV, so beside a steep edge they take in its tail.", "The rest of the states lies in shells that aren't named, such as most elements' outer s, or in no orbital, as between the atoms. Most metals' empty p shells aren't projected on, so their neighbours' counts and shares take in part of that weight.", "These states are calculated without spin–orbit coupling, which would split Ir 5d."], "values": {"filled_shells": {"Ir 5d": {"electrons_per_atom": 8.2, "centre_eV": -3.18, "lower_mark_eV": -5.8, "upper_mark_eV": -1.5}, "Pd 4d": {"electrons_per_atom": 9.3, "centre_eV": -4.32, "lower_mark_eV": -6.2, "upper_mark_eV": -2.3}, "Al 3p": {"electrons_per_atom": 2.1, "centre_eV": -4.05, "lower_mark_eV": -7.9, "upper_mark_eV": -0.7}}, "states_at_the_fermi_level_per_eV_per_atom": 0.27, "mean_states_per_eV_per_atom_in_ranges_from_the_fermi_level": {"−1.5 to 0 eV": 0.37, "−0.3 to 0 eV": 0.3, "0 to 0.3 eV": 0.26, "0 to 1.5 eV": 0.23}, "shares_at_the_fermi_level_percent": {"Al 3p": 48, "Ir 5d": 17, "Pd 4d": 16, "the rest": 19}, "states_at_the_fermi_level_per_eV_per_atom_of_its_element": {"Ir 5d": 0.32, "Pd 4d": 0.16, "Al 3p": 0.23}}, "structure": {"cell": {"a": 5.996, "b": 8.424, "c": 4.219}, "sites": [["Ir", "2a", 0, 0, 0], ["Pd", "4j", 0, 0.2427, 0.5], ["Al", "4e", 0.25, 0.25, 0], ["Al", "4h", 0.2669, 0, 0.5]], "relaxed_in": "r²SCAN", "starting_structure": "a calculated one from the Alexandria database"}, "ground_state": {"method": "r²SCAN", "program": "our DFT code", "energy_above_hull_meV_per_atom": 63, "magnetic_order": "none"}, "notes_on_the_results": {"notes": ["Within 1.5 eV of the Fermi level the density of states, per eV and atom and averaged over about 0.1 eV, is highest (0.48) at −0.75 eV. Within 1.5 eV of the Fermi level it is lowest (0.18) at +0.85 eV."]}, "run_times": {"this_property": ["Our DFT code, r²SCAN single point with density of states (7 atoms, 441 k-points, 3,136-point k-mesh for the density of states): 13 s on 16 vCPUs (AMD EPYC)."]}}